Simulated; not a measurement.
{"formula": "Tl2InUI6", "space_group": "R3", "property": "orbital make-up of the electronic states", "method": {"name": "r²SCAN+U (U = 1 eV on uranium), with Löwdin's projections of the states", "program": "dft", "known_error": "We haven't tested it with a U on an f shell, and without a U another choice of orbitals often changes a share by 10 to 60% of itself, and typically moves a centre by 0.1 eV, or by 0.3 for an early metal's d and 0.7 for a metal's p."}, "notes": ["The DFT code projects the states on free atoms' orbitals, made orthogonal by Löwdin's method, and our own script averages over energy, so counts and shares are approximate.", "A shell's centre is the mean energy of the middle 80% of its filled states, over all its element's atoms, and its marks are the means around their 10% and 90% points. Its count includes its share of the bonds, so a formally empty shell has one too.", "Energies are from the valence-band top, and states are counted down to −12 eV, or −17 for Tl 6s, Tl 6p, In 5s, In 5p, U 6d and I 5p. A shell may have gaps between its marks, so its centre is a mean and needn't be a level. Weight in a distant band can pull a mark far out, and the centre too.", "The U lowers the filled states of the shell that it acts on and raises the empty ones, so these figures depend on its size.", "In reality the 5f states of U are much changed by spin–orbit coupling and by correlation, which are left out, so their figures are only a rough guide.", "The shares of the highest filled and the lowest empty state are means over any states that are degenerate with them. Those within 0.3 eV can differ, since a flatter band nearby can outweigh that state.", "The rest of the states lies in shells that aren't named, such as most elements' outer s, or in no orbital, as between the atoms. Most metals' empty p shells aren't projected on, so their neighbours' counts and shares take in part of that weight.", "The d shell of U is wide enough to take in part of the neighbours' states, so its weight in the filled states can be too high.", "These states are calculated without spin–orbit coupling, which would split I 5p, In 5p and Tl 6p.", "The remaining notes are on the crystal's structure and ground state.", "The ground state's moments on uranium are the spins alone, without the orbital moments that spin–orbit coupling brings. The real moments on uranium, and their order, may be quite different, or they may vanish.", "In our tests on UO₂, CeO₂ and CeF₃, the gap in r²SCAN+U was about 1 to 3 eV too narrow (against the measured gaps in Chen and Kaltsoyannis, J. Phys. Chem. C 126, 11426, 2022; Lukens et al., Chemical Science, 2023; and Itoh et al., Journal of Luminescence, 2009).", "With spin–orbit coupling a gap in r²SCAN+U is usually too narrow, so it needn't be nearer the real one than the gap without.", "r²SCAN+U can choose the wrong magnetic order, or give one to a crystal that really has none."], "caution": "The crystal's structure or ground state is in some doubt; see the notes after the results.", "values": {"filled_shells": {"Tl 6s": {"electrons_per_atom": 2.0, "centre_eV": -5.02, "lower_mark_eV": -5.8, "upper_mark_eV": -1.6}, "Tl 6p": {"electrons_per_atom": 0.9, "centre_eV": null, "lower_mark_eV": null, "upper_mark_eV": -2.1}, "In 5s": {"electrons_per_atom": 1.9, "centre_eV": -3.35, "lower_mark_eV": -4.9, "upper_mark_eV": -0.9}, "In 5p": {"electrons_per_atom": 0.9, "centre_eV": null, "lower_mark_eV": null, "upper_mark_eV": -2.1}, "U 6d": {"electrons_per_atom": 1.8, "centre_eV": null, "lower_mark_eV": null, "upper_mark_eV": -1.9}, "U 5f": {"electrons_per_atom": 3.2, "centre_eV": -0.21, "lower_mark_eV": -1.4, "upper_mark_eV": -0.1}, "I 5p": {"electrons_per_atom": 5.3, "centre_eV": -2.48, "lower_mark_eV": -3.7, "upper_mark_eV": -1.6}}, "shares_within_0.3_eV_of_the_valence_band_top_percent": {"U 5f": 92, "I 5p": 6, "Tl 6p": 1}, "shares_within_0.3_eV_of_the_conduction_band_bottom_percent": {"U 6d": 38, "U 5f": 28, "In 5p": 15, "Tl 6p": 9, "I 5p": 4, "the rest": 6}, "shares_of_the_highest_filled_state_percent": {"U 5f": 74, "I 5p": 18, "In 5s": 5, "Tl 6s": 1, "Tl 6p": 1}, "shares_of_the_lowest_empty_state_percent": {"U 6d": 56, "In 5p": 21, "Tl 6p": 11, "U 5f": 4, "I 5p": 2, "the rest": 6}, "other_spins_edge_below_the_valence_band_top_eV": 0.67, "other_spins_edge_above_the_conduction_band_bottom_eV": 0.37, "top_and_bottom_have_opposite_spins": false}, "structure": {"cell": {"a": 8.664, "c": 22.364}, "sites": [["Tl", "3a", 0, 0, 0], ["Tl", "3a", 0, 0, 0.4885], ["In", "3a", 0, 0, 0.1964], ["U", "3a", 0, 0, 0.6888], ["I", "9b", 0.009, 0.3866, 0.4321], ["I", "9b", 0.0525, 0.6805, 0.268]], "relaxed_in": "r²SCAN+U (U = 1 eV on uranium)", "starting_structure": "a calculated one from the Alexandria database"}, "ground_state": {"method": "r²SCAN+U", "program": "dft", "energy_above_hull_meV_per_atom": 40, "magnetic_order": "ferromagnetic", "kind_of_order_is_decided_in_this_method": false}, "notes_on_the_results": {"notes": ["Part of Tl 6p lies far down, among the s bands, which pull its lower mark down to −12.7 eV, and can pull its centre too, which comes out at −4.10 eV, so neither is given as a value.", "Part of In 5p lies far down, among the s bands, which pull its lower mark down to −12.7 eV, and can pull its centre too, which comes out at −4.34 eV, so neither is given as a value.", "Part of U 6d lies far down, among the s bands, which pull its lower mark down to −12.6 eV, and can pull its centre too, which comes out at −3.94 eV, so neither is given as a value.", "The remaining notes are on the crystal's structure and ground state.", "The magnetic order is undecided, since the lowest states are too close to rank with confidence. The spins lie 8.7 Å or more apart and hardly couple, so they would be paramagnetic at all but the lowest temperatures.", "The gap depends on the order: in r²SCAN+U and on the same k-points, another state, with opposed spins and no net moment, has a gap that is 0.17 eV wider.", "The electrons with a U may settle in several states, and this is the lowest that a search found in this cell."]}, "run_times": {"this_property": ["r²SCAN+U single point with density of states (10 atoms, 4×4×4 k-mesh, 8×8×8 k-mesh for the density of states, spin-polarised): 3.6 min on 16 vCPUs (Intel Xeon)."]}}